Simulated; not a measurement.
{"formula": "Ti3Nb2In3", "space_group": "Immm", "property": "electric field gradients and quadrupole couplings", "method": {"name": "r²SCAN", "program": "dft", "known_error": "In our tests on 74 crystals, none a known magnet or with a U, 83 quadrupole couplings lay typically 10% from the measured ones, but small ones can be far off, and in four salts with nearly degenerate d orbitals Fe's Mössbauer splittings were mostly 1.6 to 3 times too large."}, "notes": ["The gradients are for atoms at rest. Vzz is the tensor's principal value of largest size. A coupling is the size of eQVzz/h, for the isotope's tabulated quadrupole moment Q (Stone, IAEA, INDC(NDS)-0833, 2021). A site's number counts its element's sites in the structure's order.", "Spin–orbit coupling is left out, which can move the gradients at and beside In. In our tests it moved some heavy elements' by next to nothing, and Bi's in Bi₂Se₃ by over half.", "The gradients are those of the magnetic state, whose order, uneven filling of the orbitals or slight distortion can give a site a gradient or an asymmetry that the structure's symmetry forbids. Where it makes a site's atoms differ, the largest is given. An NQR line leaves out the hyperfine field of that order, which would split it.", "The remaining notes are on the crystal's structure and ground state.", "r²SCAN can give a metal moments that are too large, or that the real one lacks, and can choose the wrong order."], "caution": "Some of these results are doubtful; see the notes after them.", "structure": {"cell": {"a": 3.934, "b": 4.367, "c": 17.676}, "sites": [["Ti", "2a", 0, 0, 0], ["Ti", "4j", 0.5, 0, 0.1231], ["Nb", "4i", 0, 0, 0.2437], ["In", "2c", 0.5, 0.5, 0], ["In", "4j", 0.5, 0, 0.3708]], "relaxed_in": "r²SCAN", "starting_structure": "a calculated one from the Alexandria database"}, "values": {"sites": {"Ti1": {"Vzz_1e21_V_per_m2": 1.72, "asymmetry": 0.52, "isotope": "49Ti", "quadrupole_coupling_size_MHz": 10.3, "highest_NQR_line_MHz": 2.14}, "Ti2": {"Vzz_1e21_V_per_m2": -2.18, "asymmetry": 0.93, "isotope": "49Ti", "quadrupole_coupling_size_MHz": 13.0, "highest_NQR_line_MHz": 2.53}, "Nb": {"Vzz_1e21_V_per_m2": 3.5, "asymmetry": 0.16, "isotope": "93Nb", "quadrupole_coupling_size_MHz": 27.1, "highest_NQR_line_MHz": 4.5}, "In1": {"Vzz_1e21_V_per_m2": -16.0, "asymmetry": 0.21, "Vzz_axis": "along b", "isotope": "115In", "quadrupole_coupling_size_MHz": 299, "highest_NQR_line_MHz": 49.6}, "In2": {"Vzz_1e21_V_per_m2": -7.71, "asymmetry": 0.18, "Vzz_axis": "along b", "isotope": "115In", "quadrupole_coupling_size_MHz": 144, "highest_NQR_line_MHz": 23.9}}}, "ground_state": {"method": "r²SCAN", "program": "dft", "energy_above_hull_meV_per_atom": 37, "magnetic_order": "antiferromagnetic"}, "notes_on_the_results": {"notes": ["By Löwdin's projections, In1's p orbital along the axis of Vzz holds 1.06 electrons, and the two across it 0.74 each on average; In2's p orbital along the axis of Vzz holds 0.97 electrons, and the two across it 0.82 each on average. These counts move charge from anions to cations, so they compare only between sites with like neighbours, and to about 0.03 electron. In our tests such counts followed large changes of a gradient, but not always those of about 10%.", "At Ti1, Ti2 and Nb, a coarser mesh of k-points may change the gradient by up to a quarter, or by 0.04 × 10²¹ V/m² where it is small.", "Where the asymmetry is near 1, Vzz's sign and axis say little."]}, "run_times": {"this_property": ["r²SCAN single point with electric field gradients, 2 runs (16 atoms, spin-polarised): 1.8 min (360 k-points) and 2.3 min (648 k-points) on 16 vCPUs (AMD EPYC).", "r²SCAN single point (16 atoms, 400 k-points, spin-polarised): 1.7 min on 16 vCPUs (AMD EPYC).", "Together these used 93 vCPU-minutes."]}}